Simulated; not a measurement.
{"formula": "GeSi7O16", "space_group": "P3_121", "property": "Seebeck coefficient against doping and temperature", "of": {"carriers": "electrons"}, "method": {"name": "Boltzmann equation at a constant relaxation time, on HSE06's bands with spin–orbit coupling, as our own script fitted them to its levels and r²SCAN's", "program": "The DFT code and BoltzTraP2 26.3.1", "known_error": "In our only tests with gaps over 1 eV in r²SCAN, on three oxides and TiCoSb, whose gaps reach 2.2 eV, it fell short of all 14 measured coefficients, typically by a third. Our checks add no k-points between the lines that a note describes, so a value can occasionally be off by several times what they show, above all where many bands cross near an edge, as in a supercell."}, "notes": ["Each mass is that of one parabolic band with as many electrons and the same conductivity or Seebeck coefficient.", "The values without an axis are for grains of all orientations side by side.", "While one sign of carrier conducts, the coefficient depends on how the relaxation time changes with energy, and not on its length. The second set of values has scattering in proportion to the density of states, which in doped crystals missed measurements by more, nearly always falling short, and sometimes had the wrong sign.", "The highest power factor is sought among the dopings of 10¹⁷ to 10²¹ per cm³ that give the coefficient the carriers' own sign, and leave the Fermi level within 0.5 eV of the gap.", "Doping only moves the Fermi level in the static crystal's bands, which is crude at 10²¹ per cm³. Phonon drag and polarons are left out, and whether the crystal can be so doped or so heated isn't calculated.", "The remaining notes are on the crystal's structure and ground state.", "The gap in r²SCAN is typically 20 to 30% too narrow, by our tests."], "values": {"net_doping_per_cm3": [1e+18, 1e+19, 1e+20, 1e+21], "seebeck_coefficient_microvolt_per_K": {"300 K": [-415, -223, -73, null], "600 K": [-505, -309, -133, null], "900 K": [-558, -360, -174, null]}, "seebeck_coefficient_with_scattering_by_density_of_states_microvolt_per_K": {"300 K": [-371, -182, null, null], "600 K": [-456, -262, -92, null], "900 K": [-506, -310, -128, null]}, "seebeck_coefficient_by_axis_microvolt_per_K": {"a": {"300 K": [-415, -223, -73, null], "600 K": [-504, -308, -132, null], "900 K": [-556, -359, -172, null]}, "c": {"300 K": [null, null, null, null], "600 K": [-506, -310, -134, null], "900 K": [-561, -364, -178, null]}}, "conductivity_over_relaxation_time_1e18_per_ohm_m_s": {"300 K": [0.051, 0.51, 4.8, null], "600 K": [0.049, 0.49, 4.7, null], "900 K": [0.047, 0.47, 4.5, null]}, "conductivity_over_relaxation_time_by_axis_1e18_per_ohm_m_s": {"a": {"300 K": [0.05, 0.5, 4.8, null], "600 K": [0.048, 0.48, 4.6, null], "900 K": [0.046, 0.46, 4.4, null]}, "c": {"300 K": [null, null, 4.9, null], "600 K": [0.05, 0.5, 4.8, null], "900 K": [0.048, 0.48, 4.7, null]}}, "fermi_level_above_the_conduction_band_bottom_eV": {"300 K": [-0.06, 0.01, 0.14, null], "600 K": [-0.17, -0.05, 0.12, null], "900 K": [-0.31, -0.13, 0.09, null]}, "conductivity_mass_in_electron_masses": {"300 K": [0.56, 0.56, 0.59, null], "600 K": [0.58, 0.58, 0.6, null], "900 K": [0.6, 0.61, 0.63, null]}, "seebeck_mass_in_electron_masses": {"300 K": [0.54, 0.54, 0.55, null], "600 K": [0.55, 0.55, 0.55, null], "900 K": [0.55, 0.55, 0.55, null]}, "highest_power_factor_over_relaxation_time_1e10_W_per_m_K2_s": {"300 K": 3.0, "600 K": null, "900 K": 14}, "doping_at_that_power_factor_per_cm3": {"300 K": 3e+19, "600 K": null, "900 K": 1e+20}, "seebeck_coefficient_at_that_power_factor_microvolt_per_K": {"300 K": -133, "600 K": null, "900 K": -147}, "gap_of_these_bands_eV": 7.3}, "structure": {"cell": {"a": 9.863, "c": 10.869}, "sites": [["Ge", "3a", 0.2342, 0, "1/3"], ["Si", "3a", 0.7353, 0, "1/3"], ["Si", "3b", 0.236, 0, "5/6"], ["Si", "3b", 0.7286, 0, "5/6"], ["Si", "6c", 0.2319, 0.5015, 0.3364], ["Si", "6c", 0.2345, 0.501, 0.8372], ["O", "6c", 0.0569, 0.8515, 0.28], ["O", "6c", 0.0657, 0.3689, 0.7857], ["O", "6c", 0.0721, 0.3667, 0.2747], ["O", "6c", 0.0735, 0.8663, 0.7739], ["O", "6c", 0.1336, 0.7057, 0.6092], ["O", "6c", 0.1417, 0.7081, 0.1136], ["O", "6c", 0.2057, 0.6379, 0.3937], ["O", "6c", 0.2106, 0.6373, 0.8961]], "relaxed_in": "r²SCAN", "starting_structure": "an ordered model of a disordered alloy, made by putting other elements into a structure from the Materials Project or the Crystallography Open Database and relaxing it with the learned potential PET-OMat"}, "ground_state": {"method": "r²SCAN", "program": "dft", "energy_above_hull_meV_per_atom": 13, "magnetic_order": "none"}, "notes_on_the_results": {"notes": ["The bands are r²SCAN's, corrected by a fit to HSE06's own levels at 33 k-points. Near the edges the fit misses a point that is left out of it by about 1 meV, on average.", "The bands have a gap of 7.30 eV, against a gap of 6.08 eV in r²SCAN with spin–orbit coupling.", "Within 0.3 eV of their bottom, the conduction bands have minima at Γ (one valley).", "The sums count the calculated bands' states within 1.2 eV of the band edges, with BoltzTraP2's limit on the Fermi function's argument (fd._FD_XMAX) set to 60. For the second set, our script finds the mean squared velocity at each energy in bins of 0.005 meV, on up to eight randomly shifted k-meshes.", "BoltzTraP2 interpolated the bands from 100 k-points that symmetry leaves distinct, and misses further points near the edges by about 2 meV. The crystal's lattice planes lie up to 10.9 Å apart, so each k-point near a band edge was put on a line of 16 across the zone, at right angles to those planes. As a check, the sums were repeated with lines of half as many, and with a Fourier series that is smoother from one line to the next, each time with other random shifts. That changes the given tables of Seebeck coefficients and conductivities by 4% or less, with a coefficient's size taken as at least 86 μV/K and at most 500. Any that it changes by over 5%, or doesn't give, is null, as is an axis's coefficient wherever its conductivity is. So is any mass or power factor that rests on one, or itself changes by over 10%, or whose best doping isn't settled.", "A Seebeck coefficient is also null where the Fermi level would lie over 0.5 eV beyond the gap, which wasn't calculated."]}, "run_times": {"this_property": ["r²SCAN+SOC single point with band energies, 6 runs (72 atoms, 18 k-points): from 80 s (bands at 3 k-points) to 9.1 min (bands at 36 k-points) on 16 vCPUs, summing to 25 min.", "Gaussian-process model of a hybrid's correction to the bands, 3 runs: 1 s each on 4 vCPUs (Intel Xeon), summing to 3 s.", "HSE06+SOC single point with band energies, 5 runs (72 atoms, 9 k-points, bands at 6 k-points, light settings): 29 to 39 min each on 32 vCPUs (Intel Xeon), summing to 2.8 h.", "BoltzTraP2, band interpolation and Boltzmann transport, 3 runs (72 atoms, 82 bands): from 78 s to 1.7 min (both of those: 100 irreducible k-points) on 4 vCPUs (AMD EPYC), summing to 4.4 min.", "BoltzTraP2, band interpolation and search for valleys (72 atoms, 82 bands, 33 irreducible k-points): 2 s on 4 vCPUs (AMD EPYC).", "Together these used 96 vCPU-hours."]}}